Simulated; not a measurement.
{"formula": "Mg2NiH4", "space_group": "C2/c", "property": "elastic stiffness", "method": {"name": "r²SCAN, from the stresses under strains of about 1% with the atoms relaxed, at 0 K", "program": "dft", "known_error": "In our tests of r²SCAN on semiconductors and insulators without moments, the bulk modulus was typically 6% from the measured one (167 crystals), and the shear modulus 4%, mostly too high (57)."}, "notes": ["The constants are the independent ones, in Voigt's notation, with x along a and y in the plane of a and b.", "The first three moduli are a polycrystal's, as Hill's means of Reuss's and Voigt's bounds, and they give the sound speeds and the Debye temperature. The hydrostatic bulk modulus is a single crystal's, in the limit of zero pressure. The minimum conductivity is Cahill's estimate of what vibrations alone would carry in the same solid fully disordered, at high temperature, and isn't the crystal's.", "An elastically stable crystal can still have unstable vibrations.", "The remaining notes are on the crystal's structure and ground state.", "The gap in r²SCAN is typically 20 to 30% too narrow, by our tests."], "structure": {"cell": {"a": 14.259, "b": 6.349, "c": 6.426, "beta": 113.52}, "sites": [["Mg", "4e", 0, 0.025, 0.25], ["Mg", "4e", 0, 0.5275, 0.25], ["Mg", "8f", 0.236, 0.0129, 0.9207], ["Ni", "8f", 0.1202, 0.2301, 0.0822], ["H", "8f", 0.0116, 0.2921, 0.0554], ["H", "8f", 0.1235, 0.0106, 0.5771], ["H", "8f", 0.1385, 0.3146, 0.8776], ["H", "8f", 0.2093, 0.3059, 0.3025]], "relaxed_in": "r²SCAN", "starting_structure": "a calculated one from the Materials Project"}, "values": {"bulk_modulus_GPa": 57.8, "shear_modulus_GPa": 40.6, "young_modulus_GPa": 98.6, "poisson_ratio": 0.22, "elastically_stable": true, "elastic_constants_GPa": {"C11": 98.2, "C12": 29.0, "C13": 26.6, "C22": 126, "C23": 35.3, "C33": 119, "C44": 42.7, "C55": 44.4, "C66": 34.5, "C15": 8.7, "C25": 4.3, "C35": -7.8, "C46": 1.3}, "density_g_per_cm3": 2.77, "hydrostatic_bulk_modulus_GPa": 57.2, "bulk_modulus_bounds_GPa": [57.2, 58.3], "shear_modulus_bounds_GPa": [40.0, 41.1], "universal_anisotropy_index": 0.16, "bulk_over_shear_modulus": 1.42, "young_moduli_along_x_y_z_GPa": [86.4, 111, 102], "linear_compressibilities_along_x_y_z_per_TPa": [7.43, 4.76, 5.28], "longitudinal_sound_speed_km_per_s": 6.35, "transverse_sound_speed_km_per_s": 3.83, "mean_sound_speed_km_per_s": 4.23, "debye_temperature_K": 594, "minimum_lattice_thermal_conductivity_W_per_m_K": 1.7}, "measured": ["Measured: Debye temperature 520 K (Ni-site Debye temperature only, from gamma-ray scattering, nuclear resonant photon scattering).", "Measured: density 2.685 g/cm³.", "Measured: density 2.72 g/cm³."], "ground_state": {"method": "r²SCAN", "program": "dft", "energy_above_hull_meV_per_atom": 0, "magnetic_order": "none"}, "run_times": {"this_property": ["r²SCAN relaxation in a fixed cell for the elastic constants, 9 runs (28 atoms, 75 k-points): from 11 s (2 steps) to 21 s (4 steps) on 16 vCPUs (AMD EPYC), summing to 2.5 min."]}}